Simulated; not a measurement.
{"formula": "C10H16N2O4", "space_group": "P2_1/c", "property": "spin–orbit splittings at the band edges", "method": {"name": "r²SCAN with spin–orbit coupling", "program": "dft", "known_error": "In our tests on 11 semiconductors with no atom heavier than tellurium, r²SCAN's split-off energies were typically 5% under the measured ones (in Carrier and Wei, arXiv:cond-mat/0403409), while its gaps are usually too narrow, and its spin splittings have had only one test against measurement (Sakano et al., arXiv:1205.3005)."}, "notes": ["The bands, and so the gap, were made self-consistent with spin–orbit coupling, with no atom moved.", "The crystal has an inversion, which with time reversal keeps every level twofold, so no band's spins are split.", "Coordinates of k are in the reciprocal axes of the conventional cell.", "The remaining notes are on the crystal's structure and ground state.", "In a crystal of molecules, the gap in r²SCAN+rVV10 was typically 35 to 45% narrower than by G₀W₀ in our tests."], "structure": {"cell": {"a": 4.962, "b": 5.232, "c": 21.865, "beta": 102.72}, "sites": [["C", "4e", 0.0533, 0.1956, 0.04], ["C", "4e", 0.103, 0.5629, 0.1848], ["C", "4e", 0.1897, 0.1686, 0.9914], ["C", "4e", 0.289, 0.7957, 0.1911], ["C", "4e", 0.4411, 0.6789, 0.639], ["H", "4e", 0.0643, 0.0746, 0.3569], ["H", "4e", 0.0115, -0.0452, 0.7256], ["H", "4e", 0.1025, 0.1456, 0.5723], ["H", "4e", 0.1701, 0.5283, 0.6915], ["H", "4e", 0.2208, 0.1104, 0.6811], ["H", "4e", 0.3442, 0.1955, 0.484], ["H", "4e", 0.299, -0.0301, 0.8912], ["H", "4e", 0.4421, 0.7945, 0.2356], ["O", "4e", 0.3914, -0.022, 0.854], ["O", "4e", 0.413, 0.6744, 0.0948], ["N", "4e", 0.1365, 0.5267, 0.4514]], "relaxed_in": "r²SCAN+rVV10", "starting_structure": "a measured one from the Crystallography Open Database"}, "values": {"r²SCAN_gap_without_the_coupling_eV": 3.24, "r²SCAN_gap_with_the_coupling_eV": 3.24, "valence_top_at": "near k = (0.06, 0.4, −0.55)", "conduction_bottom_at": "zone-boundary point k = (0, 0.5, 0.5)", "valence_spin_splitting_meV": 0, "valence_spin_splitting_coefficient_α_eV_Å": 0, "conduction_spin_splitting_meV": 0, "conduction_spin_splitting_coefficient_α_eV_Å": 0}, "ground_state": {"method": "r²SCAN+rVV10", "program": "dft", "energy_above_hull_meV_per_atom": 155, "magnetic_order": "none"}, "notes_on_the_results": {"notes": ["Without the coupling, neither edge is a threefold level that lies clear of the other bands, so no split-off energy is given.", "The remaining notes are on the crystal's structure and ground state.", "Its volume ends 10% smaller and its cell's c ends 7% shorter than in the measured structure from which it began. The calculation leaves out thermal and zero-point expansion."]}, "run_times": {"this_property": ["r²SCAN single point, 2 runs (64 atoms): 10 s (24 k-points) and 18 s (72 k-points) on 16 vCPUs (Intel Xeon).", "r²SCAN single point with band energies, 3 runs (64 atoms, 24 k-points): from 13 s (bands at 34 k-points) to 24 s (bands at 63 k-points) on 16 vCPUs (Intel Xeon), summing to 51 s.", "r²SCAN+SOC single point with band energies (64 atoms, 24 k-points, with a search for the band edges over many further k-points): 31 s on 16 vCPUs (Intel Xeon).", "Together these used 29 vCPU-minutes."]}}